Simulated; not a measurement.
{"formula": "Na3VB6O13", "space_group": "P2_12_12_1", "property": "the band gap in LAK, TASK, mTASK or HLE17, semilocal stand-ins for a hybrid", "method": {"name": "a meta-GGA made for gaps, starting from the crystal as relaxed in r²SCAN", "program": "VASP 6.6.1", "settings": {"functional": "HLE17"}, "run_in": "HLE17", "in_general": "Each meta-GGA is self-consistent on the ground state's structure and magnetic order, without spin–orbit coupling. Against measured gaps, our mean signed errors for s–p semiconductors and for insulators over 4.5 eV were: TASK +0.1 and −0.5 eV, mTASK +0.4 and +0.5, LAK −0.2 and −2.4, HLE17 −0.3 and −1.7, and r²SCAN −0.6 and −2.5. All were low for oxides with empty d shells, and TASK averaged −0.7 in oxides and fluorides. VASP gives the levels, and our own scripts find the band edges. Any check in GPAW calls Libxc through a wrapper of our own for LAK and HLE17, and makes some of its PAW files afresh.", "caveats": ["HLE17's authors scaled its exchange and correlation empirically, partly to match semiconductors' measured band gaps, and this crystal may have been among those used."]}, "structure": {"cell": {"a": 7.657, "b": 10.181, "c": 12.463}, "sites": [["Na", "4a", 0.1306, 0.0046, 0.0196], ["Na", "4a", 0.2326, 0.291, 0.2638], ["Na", "4a", 0.243, 0.7261, 0.2621], ["V", "4a", 0.0502, 0.989, 0.7466], ["B", "4a", 0.0327, 0.6299, 0.0778], ["B", "4a", 0.033, 0.3707, 0.0767], ["B", "4a", 0.094, 0.0014, 0.2741], ["B", "4a", 0.1972, 0.2739, 0.5056], ["B", "4a", 0.1997, 0.7261, 0.5047], ["B", "4a", 0.2258, 0.5015, 0.9424], ["O", "4a", 0.0259, 0.8439, 0.8027], ["O", "4a", 0.0293, 0.1174, 0.3111], ["O", "4a", 0.0436, 0.0992, 0.8432], ["O", "4a", 0.0353, 0.8846, 0.3138], ["O", "4a", 0.1066, 0.8395, 0.497], ["O", "4a", 0.1117, 0.5003, 0.0414], ["O", "4a", 0.1138, 0.1574, 0.4916], ["O", "4a", 0.122, 0.5169, 0.8442], ["O", "4a", 0.1561, 0.3856, 0.4484], ["O", "4a", 0.1663, 0.7285, 0.0761], ["O", "4a", 0.1696, 0.2737, 0.0794], ["O", "4a", 0.1746, 0.6207, 0.4372], ["O", "4a", 0.2243, 0.0013, 0.1978]], "relaxed_in": "r²SCAN", "starting_structure": "a measured one from the Crystallography Open Database"}, "values": {"band_gap_in_HLE17_in_eV": 3.5, "excess_of_the_least_direct_gap_over_the_band_gap_in_HLE17_in_eV": 0}, "notes_on_the_results": {"notes": ["Band gap in HLE17, by VASP, on the structure that r²SCAN gave: 3.50 eV, direct, at Γ.", "Band gap in r²SCAN itself, by our DFT code in the ground state: 3.85 eV, direct, at Γ."]}, "run_times": {"this_calculation": ["VASP, HLE17 ground state and band-edge search (92 atoms, 12 k-points): 2.2 h on 16 vCPUs (Intel Xeon)."]}}